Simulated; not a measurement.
{"formula": "Ba3Ag2Te4", "space_group": "C2/m", "property": "effective masses", "method": {"name": "r²SCAN+rVV10 without spin–orbit coupling or phonons, as the bare bands' conductivity masses, averaged over each edge's carriers at 300 K", "program": "The DFT code and BoltzTraP2 26.3.1", "known_error": "In our tests against HSE06 with spin–orbit coupling, r²SCAN's mean masses were 8% off for the electrons of 12 semiconductors and 13% off for the holes of nine, which were mostly too light."}, "notes": ["A carrier's mass is the harmonic mean over directions.", "The distance to the next band is the least at one k-point, among the states within 0.1 eV of the edge.", "Spin–orbit coupling on its heavy atoms can change the masses markedly.", "Coordinates of k are in the reciprocal axes of the conventional cell.", "The remaining notes are on the crystal's structure and ground state.", "r²SCAN+rVV10 puts Cu's and Ag's filled d levels too high, so such a compound's gap is typically 0.6 to 1.1 eV too narrow, and can close.", "With spin–orbit coupling a gap in r²SCAN+rVV10 is usually too narrow, so it needn't be nearer the real one than the gap without."], "structure": {"cell": {"a": 15.866, "b": 4.638, "c": 10.136, "beta": 123.75}, "sites": [["Ag", "4i", 0.3076, 0, 0.6138], ["Ba", "2a", 0, 0, 0], ["Ba", "4i", 0.3663, 0, 0.2836], ["Te", "4i", 0.0848, 0, 0.4021], ["Te", "4i", 0.3202, 0, 0.9065]], "relaxed_in": "r²SCAN+rVV10", "starting_structure": "a calculated one from the Alexandria database"}, "values": {"electron_mass_mₑ": 0.55, "electron_masses_by_direction_mₑ": {"along b": 0.27, "at 5° from a": 0.82, "at 5° from the normal to the ab plane": 1.8}, "electron_density_of_states_mass_mₑ": 0.71, "effective_density_of_conduction_states_at_300_K_per_cm3": 1.5e+19, "conduction_bottom_at": "zone-boundary point k = (1, 0, 0)", "distance_to_the_next_conduction_band_eV": 0.36, "hole_mass_mₑ": 0.74, "hole_masses_by_direction_mₑ": {"at 11° from [10−1]": 0.54, "along b": 0.76, "at 18° from [101]": 1.1}, "hole_density_of_states_mass_mₑ": 1.4, "effective_density_of_valence_states_at_300_K_per_cm3": 4.2e+19, "valence_top_at": "Γ", "distance_to_the_next_valence_band_eV": 0.0}, "ground_state": {"method": "r²SCAN+rVV10", "program": "dft", "energy_above_hull_meV_per_atom": 32, "magnetic_order": "none"}, "run_times": {"this_property": ["r²SCAN+rVV10 single point with band energies, 6 runs (9 atoms, 36 k-points): from 11 s (bands at 58 k-points) to 29 s (bands at 320 k-points) on 16 vCPUs (AMD EPYC), summing to 1.7 min.", "BoltzTraP2, band interpolation and Boltzmann transport (9 atoms, 5 bands, 645 irreducible k-points): 43 s on 4 vCPUs (AMD EPYC).", "Together these used 31 vCPU-minutes."]}}